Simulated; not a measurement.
{"formula": "La3PdC", "space_group": "C2/m", "property": "optical response and colour of a metal", "method": {"name": "r²SCAN", "program": "dft", "known_error": "In our tests on 21 metals, its reflectance near 633 nm missed the measured one by 4 percentage points in the median, but by 19 to 28 in copper, TiN and AuAl₂, and in an earlier test by 38 in VN."}, "notes": ["The spectrum is that of independent particles, without local fields or spin–orbit coupling. The free electrons' damping isn't calculated, but taken as 0.1 eV. The transitions between bands are smeared by 0.1 eV, and their lifetimes, which would smooth peaks and dips, are left out.", "A reflectance is a flat surface's at normal incidence, and the colour is that of its mirror reflection in daylight. They and ε are means over polarisations. The film is free-standing and has that mean ε, and the sunlight is AM1.5G. The sphere is far smaller than the wavelength, and a value for a range is a mean over photon energy.", "r²SCAN misplaces the f levels of La, so the transitions from or to them are unreliable.", "The lowest plasmon is taken as the first energy at which ε₁ rises through zero with an ε₂ under 2, or under 5 if that zero is sharp. The strongest peak of energy loss can lie far higher. Over 8 eV ε₁ often grazes zero, so the plasmon can be many eV wide, and another zero could have counted. Its energy hasn't been tested against measurement."], "structure": {"cell": {"a": 14.433, "b": 3.86, "c": 9.555, "beta": 93.46}, "sites": [["La", "4i", 0.0482, 0, 0.1929], ["La", "4i", 0.2351, 0, 0.8179], ["La", "4i", 0.3563, 0, 0.4869], ["Pd", "4i", 0.4022, 0, 0.0485], ["C", "4i", 0.1996, 0, 0.3466]], "relaxed_in": "r²SCAN", "starting_structure": "a calculated one from the Alexandria database"}, "values": {"unscreened_plasma_energy_of_free_electrons_eV": 1.96, "least_unscreened_plasma_energy_over_polarisations_eV": 1.79, "polarisation_of_plasmon_and_onset": "in the direction in which the crystal conducts best", "lowest_plasmon_eV": 11.17, "interband_onset_eV": null, "reflectance_percent": {"450 nm": 46, "550 nm": 49, "633 nm": 51, "650 nm": 51}, "permittivity_at_633_nm": {"ε1": 0.28, "ε2": 17}, "interband_ε2": {"0.5 eV": 51, "0.75 eV": 34, "1 eV": 27, "1.25 eV": 23, "1.5 eV": 19, "2 eV": 16, "3 eV": 11, "5 eV": 6.1}, "colour_CIELAB": {"L*": 76, "a*": -1, "b*": 3, "C*": 3}, "sunlight_absorbed_by_an_opaque_piece_percent": 48, "daylight_through_a_10_nm_film_percent": 29, "width_of_hyperbolic_range_eV": 0.0, "absorption_of_a_small_sphere_in_water_um2_per_um3": {"400 to 700 nm": 18, "700 to 1350 nm": 6.3}, "mean_interband_ε2_from_800_to_2500_nm": 28}, "ground_state": {"method": "r²SCAN", "program": "dft", "energy_above_hull_meV_per_atom": 52, "magnetic_order": "none"}, "notes_on_the_results": {"notes": ["The free electrons' plasma energy is 1.96 eV (2.1 along b, 2.0 at 24° from a and 1.8 at 20° from c). The plasmon is given for light polarised in the direction in which the crystal conducts best. That polarisation's ε₁ first rises through zero at 1.34 eV, but with an ε₂ of 14 that is too damped to count as a plasmon. The lowest zero that is sharp, or has little loss, is the plasmon at 11.17 eV.", "For light polarised in the direction in which the crystal conducts best, the ε₂ of the transitions between bands is already over 1 at 0.3 eV, the lowest energy that is looked at, so no onset is given. A clear window, in which it stays under 1 just above the plasmon, is looked for only where the plasmon lies under 5 eV.", "At 633 nm, by axis, ε is −3.9 + 18i at 4° from a, 1.2 + 17i nearly perpendicular to the ab plane and 3.5 + 16i along b. Depending on the polarisation, the reflectance runs from 47 to 55%, a contrast of 8 points.", "The absorption of a small sphere of it in water has no strong, clear peak between 0.5 and 5 eV, but rises to 76 μm² per μm³ by 5 eV. The sphere's plasmon needs ε₁ near −3.5 and a small ε₂.", "From 1.60 eV to 3.11 eV, ε₁ is negative for one polarisation and positive for another, and that is the widest of several such stretches. But to count as hyperbolic it has to be larger in size than ε₂ in both, and no such range is 0.05 eV wide. Within that stretch it comes nearest at 2.25 eV, where ε is −3.5 + 14i at 16° from a and 4.2 + 16i along b."]}, "run_times": {"this_property": ["r²SCAN single point with independent-particle optics (10 atoms, 240 k-points, 212 bands, k·p interpolation between the k-points): 67 s on 16 vCPUs (Intel Xeon)."]}}